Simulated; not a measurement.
{"formula": "MnAlO(PO4)", "space_group": "P2_1/c", "property": "electric field gradients and quadrupole couplings", "method": {"name": "r²SCAN+U (U = 1.7 eV on Mn)", "program": "dft", "known_error": "In our tests on 74 crystals, none a known magnet or with a U, 83 quadrupole couplings lay typically 10% from the measured ones, but small ones can be far off, and in four salts with nearly degenerate d orbitals Fe's Mössbauer splittings were mostly 1.6 to 3 times too large."}, "notes": ["The gradients are for atoms at rest. Vzz is the tensor's principal value of largest size. A coupling is the size of eQVzz/h, for the isotope's tabulated quadrupole moment Q (Stone, IAEA, INDC(NDS)-0833, 2021). A site's number counts its element's sites in the structure's order.", "The gradients are those of the magnetic state, whose order, uneven filling of the orbitals or slight distortion can give a site a gradient or an asymmetry that the structure's symmetry forbids. Where it makes a site's atoms differ, the largest is given. An NQR line leaves out the hyperfine field of that order, which would split it.", "The remaining notes are on the crystal's structure and ground state.", "In our tests on oxides of divalent Mn or Ni, the gap in r²SCAN with a U was mostly too narrow, by up to 1.8 eV.", "r²SCAN+U can choose the wrong magnetic order, or give one to a crystal that really has none."], "structure": {"cell": {"a": 7.203, "b": 10.587, "c": 5.548, "beta": 97.37}, "sites": [["Mn", "4e", 0.0172, 0.1446, 0.1201], ["Al", "4e", 0.3586, 0.1739, 0.5715], ["P", "4e", 0.2256, 0.5955, 0.9237], ["O", "4e", 0.092, 0.6801, 0.0472], ["O", "4e", 0.1247, 0.5448, 0.6819], ["O", "4e", 0.2689, 0.2319, 0.2857], ["O", "4e", 0.2852, 0.0157, 0.5945], ["O", "4e", 0.3968, 0.6729, 0.8767]], "relaxed_in": "r²SCAN+U (U = 1.7 eV on Mn)", "starting_structure": "a guess, made by putting other elements into another crystal's structure, and relaxing or resizing it with learned potentials"}, "values": {"sites": {"Mn": {"Vzz_1e21_V_per_m2": 5.43, "asymmetry": 0.43, "isotope": "55Mn", "quadrupole_coupling_size_MHz": 43.4, "highest_NQR_line_MHz": 12.6}, "Al": {"Vzz_1e21_V_per_m2": 1.54, "asymmetry": 0.45, "Vzz_axis": "at 88° to its shortest bond (to O)", "isotope": "27Al", "quadrupole_coupling_size_MHz": 5.46, "highest_NQR_line_MHz": 1.58}, "P": {"Vzz_1e21_V_per_m2": 1.25, "asymmetry": 0.12}, "O1": {"Vzz_1e21_V_per_m2": 8.87, "asymmetry": 0.64, "isotope": "17O", "quadrupole_coupling_size_MHz": 5.49, "highest_NQR_line_MHz": 1.54}, "O2": {"Vzz_1e21_V_per_m2": 8.94, "asymmetry": 0.47, "isotope": "17O", "quadrupole_coupling_size_MHz": 5.53, "highest_NQR_line_MHz": 1.6}, "O3": {"Vzz_1e21_V_per_m2": -3.45, "asymmetry": 0.49, "isotope": "17O", "quadrupole_coupling_size_MHz": 2.14, "highest_NQR_line_MHz": 0.614}, "O4": {"Vzz_1e21_V_per_m2": 9.93, "asymmetry": 0.22, "isotope": "17O", "quadrupole_coupling_size_MHz": 6.15, "highest_NQR_line_MHz": 1.83}, "O5": {"Vzz_1e21_V_per_m2": 10.4, "asymmetry": 0.13, "isotope": "17O", "quadrupole_coupling_size_MHz": 6.44, "highest_NQR_line_MHz": 1.92}}}, "ground_state": {"method": "r²SCAN+U", "program": "dft", "energy_above_hull_meV_per_atom": 0, "magnetic_order": "antiferromagnetic"}, "notes_on_the_results": {"notes": ["By Löwdin's projections, Al's p orbital along the axis of Vzz holds 0.39 electrons, and the two across it 0.39 each on average. These counts move charge from anions to cations, so they compare only between sites with like neighbours, and to about 0.03 electron. In our tests an imbalance of under 0.2 electron followed the gradient poorly."]}, "run_times": {"this_property": ["r²SCAN+U single point with electric field gradients (32 atoms, 108 k-points, spin-polarised): 62 s on 16 vCPUs (AMD EPYC).", "r²SCAN+U single point (32 atoms, 108 k-points, spin-polarised): 74 s on 16 vCPUs (AMD EPYC).", "Together these used 36 vCPU-minutes."]}}